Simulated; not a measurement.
{"fragment": "CH3NCH", "formula": "C2H4N", "face": "CoAl(110)", "about": "Part of a network of reactions for the thermal atomic layer deposition of CoAl on itself. The slab was cut from the crystal at rev-vdW-DF2's lattice (a = 2.839 Å), and is 6.2 Å thick, with its lowest 50% of atoms held and Al and Co outermost. It's the face that NiAl and RhAl have lowest in rev-vdW-DF2, and its surface energy is 5% above that of CoAl's own lowest, (210), at the middle of the film's range of chemical potentials. In rev-vdW-DF2's tests of this slab with Cl, CO and an adatom, a finer k-mesh than the energies' moved an energy of adsorption by up to 0.02 eV (0.8%), a wider cell (where the site was the same) by 0.006 eV (0.3%), and more held layers by 0.04 eV (1.9%), where the percentages are of those energies' mean size. The clean slab has no moment in rev-vdW-DF2, but r²SCAN+rVV10 has a magnetic state that is 41 meV an atom lower, which isn't used.", "method": "Plane-wave PAW DFT. rev-vdW-DF2 made the structures and vibrations, from starts that learned potentials proposed, and r²SCAN+rVV10, optB88-vdW and RPBE are single points on those structures. optB88-vdW is close kin to rev-vdW-DF2, so their agreement shows little, and RPBE has no dispersion, so it binds large fragments too weakly. A star marks what is adsorbed. Each fragment is alone in its cell on a clean face, where a film that grows is crowded and rough. Energies are electronic, with no zero-point energy unless they say so. The slab is Al32Co32, with its lowest 32 atoms held, in a cell of 0.91 nm² by 22.5 Å, with a dipole correction. Its k-mesh is 2×2 shifted for structures and 3×3 shifted for energies, which are extrapolated from a Gaussian smearing of 0.2 eV. Each energy had a search for lower electronic states. rev-vdW-DF2's also tested for a magnet, and the other methods have spin only where it found one. Free molecules and solids were relaxed in rev-vdW-DF2 too, in cells and meshes of their own, and each method has one cutoff for them and the slab. Atoms count as bonded within 1.22 times the sum of their covalent radii plus 0.1 Å, and hollows of different stacking aren't told apart. Wavenumbers are with the slab held still, so by the reduced mass the stretch of a bond to one of its atoms is too low, by up to about half where that atom is much the lighter.", "search": "The learned potential PET-MAD relaxed 112 starts, which were made by docking it at random sites. It then tried 64 changes to the lowest. Another learned potential relaxed 144 more starts. DFT relaxed 5 of the proposed structures.", "known_errors": ["Against 9 binding energies of H, O and small molecules on Ru, Rh and Ir, derived from measurements, the mean absolute error was 0.33 eV (29% of the mean size) in rev-vdW-DF2, 0.49 (43%) in r²SCAN+rVV10, 0.33 (29%) in optB88-vdW and 0.29 (25%) in RPBE. In rev-vdW-DF2, all of them were too strong. RPBE's error is mostly that of NH₃ and two alkanes, which it binds too weakly or not at all. In rev-vdW-DF2, 7 differences between them of over 0.2 eV (0.61 on average) were 25% off, and 100% had the right sign. So rev-vdW-DF2 missed our pass mark (0.2 eV and 25%, with differences under 50% off and 85% right in sign). Trends between faces are barely tested. No measured case had a halogen, a precursor or a large ligand, or was on Mo or a compound.", "A random 75 early fragments were searched again, about three times as hard and from another seed. In rev-vdW-DF2 that found a state over 0.1 eV lower (3% of a mean formation energy) in 6 of them, by at most 0.8 eV. The larger ones among them had had about 50 to 65 starts on PET-MAD, where later ones have 112."], "first_starts_that_became_something_else_on_PET-MAD": {"CH3NC* + H*": 14}, "formation_energy_eV": {"reaction": "2 CH4(g) + NH3(g) → CH3NCH* + 3.5 H2(g)", "rev-vdW-DF2": 1.29, "r²SCAN+rVV10": 1.44, "optB88-vdW": 1.29, "RPBE": 2.43, "range": "1.14 eV, 71% of their mean size (0.15 eV without RPBE)", "signs": "agree"}, "in_rev-vdW-DF2": {"bonded": "C to 1 Al and 2 Co; N to 1 Al and 1 Co", "bonds_to_the_slab_Å": {"C1–Co(s)": [1.9, 2.1], "C1–Al(s)": [2.42], "N3–Al(s)": [1.95], "N3–Co(s)": [2.02]}, "own_bonds_Å": {"C1–H2": 1.11, "C1–N3": 1.38, "N3–C4": 1.47, "C4–H5": 1.1, "C4–H6": 1.1, "C4–H7": 1.1}, "bader_charge_e": -1.0, "bader_charges_e": {"C1": -0.07, "H2": 0.03, "N3": -1.32, "C4": 0.31, "H5": 0.01, "H6": 0.02, "H7": 0.02}, "work_function_eV": {"clean": 5.0, "with_it": 4.34}, "d_band_centre_of_the_bonded_atoms_when_clean_eV": -0.72, "largest_move_of_a_slab_atom_Å": 0.18, "wavenumbers_cm-1": "134 157 184 235 289 369 418 625 791 924 1085 1097 1222 1244 1392 1423 1434 2882 2921 2992 3005", "poses_and_their_eV_above_it_on_the_structures_mesh": [["C to 1 Al and 2 Co; N to 1 Al and 1 Co", 0.0], ["C to 1 Al and 1 Co; N to 1 Co", 0.29], ["C to 1 Co; N to 1 Co", 0.29], ["C to 2 Al and 1 Co; N to 2 Al and 1 Co", 0.4]], "structure_Å": "C1 0.00 0.00 1.34; H2 0.53 -0.42 2.22; N3 -0.43 1.30 1.52; C4 -0.17 1.99 2.78; H5 -0.38 3.07 2.66; H6 -0.85 1.60 3.56; H7 0.87 1.86 3.10; Al(s) 1.74 -0.95 -0.05; Co(s) 0.82 1.31 -0.08; Co(s) -0.74 -0.89 -0.16; Al(s) -1.74 1.53 0.09"}, "run_times": ["a search for a fragment's poses with the learned potential PET-MAD (71 atoms): 476 s on 16 vCPUs (AMD EPYC).", "relaxations with a learned potential, and not DFT (71 atoms): 28 s on one shared H100.", "rev-vdW-DF2 relaxation of a slab, 6 runs (64 to 71 atoms): 17 to 108 s each on 16 vCPUs (AMD EPYC).", "rev-vdW-DF2 single point on a slab, with a search for lower electronic states, 3 runs (64 to 71 atoms): 11 to 407 s each on 16 vCPUs (AMD EPYC).", "r²SCAN+rVV10 single point on a slab, with a search for lower electronic states, 2 runs (64 to 71 atoms): 62 to 103 s each on 16 vCPUs (AMD EPYC).", "optB88-vdW single point on a slab, with a search for lower electronic states, 2 runs (64 to 71 atoms): 23 to 39 s each on 16 vCPUs (AMD EPYC).", "RPBE single point on a slab, with a search for lower electronic states, 2 runs (64 to 71 atoms): 15 to 42 s each on 16 vCPUs (AMD EPYC).", "rev-vdW-DF2 force constants of an adsorbate by finite differences in the DFT code, 2 runs (71 atoms): 256 to 276 s each on 16 vCPUs (AMD EPYC)."]}